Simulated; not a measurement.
{"formula": "PbCdI4", "space_group": "C2/m", "property": "spin–orbit splittings at the band edges", "method": {"name": "r²SCAN with spin–orbit coupling", "program": "dft", "known_error": "In our tests on 11 semiconductors with no atom heavier than tellurium, r²SCAN's split-off energies were typically 5% under the measured ones (in Carrier and Wei, arXiv:cond-mat/0403409), while its gaps are usually too narrow, and its spin splittings have had only one test against measurement (Sakano et al., arXiv:1205.3005)."}, "notes": ["The bands, and so the gap, were made self-consistent with spin–orbit coupling, with no atom moved.", "The crystal has an inversion, which with time reversal keeps every level twofold, so no band's spins are split.", "Coordinates of k are in the reciprocal axes of the conventional cell.", "The remaining notes are on the crystal's structure and ground state.", "Without spin–orbit coupling, the gap in r²SCAN+rVV10 of a halide of Tl or Pb is typically about 10% too narrow.", "With spin–orbit coupling a gap in r²SCAN+rVV10 is usually too narrow, so it needn't be nearer the real one than the gap without."], "structure": {"cell": {"a": 15.826, "b": 4.379, "c": 7.738, "beta": 118.32}, "sites": [["Pb", "2a", 0, 0, 0], ["Cd", "2d", 0, 0.5, 0.5], ["I", "4i", 0.1258, 0, 0.7733], ["I", "4i", 0.3697, 0, 0.6823]], "relaxed_in": "r²SCAN+rVV10", "starting_structure": "a calculated one, made by putting other elements into a structure from the Materials Project or the Crystallography Open Database and relaxing it with the learned potential PET-OMat"}, "values": {"r²SCAN_gap_without_the_coupling_eV": 2.4, "r²SCAN_gap_with_the_coupling_eV": 2.23, "valence_top_at": "zone-boundary point k = (0, 0, 0.5)", "conduction_bottom_at": "zone-boundary point k = (1, 0, −0.5)", "valence_spin_splitting_meV": 0, "valence_spin_splitting_coefficient_α_eV_Å": 0, "conduction_spin_splitting_meV": 0, "conduction_spin_splitting_coefficient_α_eV_Å": 0}, "ground_state": {"method": "r²SCAN+rVV10", "program": "dft", "energy_above_hull_meV_per_atom": 16, "magnetic_order": "none"}, "notes_on_the_results": {"notes": ["Without the coupling, neither edge is a threefold level that lies clear of the other bands, so no split-off energy is given."]}, "run_times": {"this_property": ["r²SCAN single point, 2 runs (6 atoms): 16 s (48 k-points) and 48 s (200 k-points) on 4 vCPUs (Intel Xeon).", "r²SCAN single point with band energies, 2 runs (6 atoms, 48 k-points): 17 s (bands at 22 k-points) and 39 s (bands at 93 k-points) on 4 vCPUs (Intel Xeon).", "r²SCAN+SOC single point with band energies (6 atoms, 48 k-points, with a search for the band edges over many further k-points): 14 s on 16 vCPUs (Intel Xeon).", "Together these used 12 vCPU-minutes."]}}